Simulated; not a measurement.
{"formula": "DyCuGe", "space_group": "P6_3mc", "property": "relaxed structure and ground state", "method": {"name": "SCAN", "program": "VASP 6.6.1", "in_general": "The crystal is relaxed with density functional theory in VASP, a plane-wave PAW code, using SCAN, a meta-GGA functional, with spin. DFT starts from a learned potential's guess (PET-MAD or PET-OMat) where that lies near the starting structure, and from the starting structure too where the guess goes far. A few collinear magnetic orders are tried wherever a moment survives, and the relaxation keeps the starting symmetry unless such an order lowers it. All this is at 0 K, for perfectly ordered crystals, without zero-point energy, spin–orbit coupling, a Hubbard U or long-range dispersion forces. VASP gives the energies, forces and stresses, and our own optimiser moves the atoms and the cell, with the stress corrected for the finite cutoff.", "caveats": ["Holding 4f in the core can leave false steps in formation energy against La and Lu, which keep it in the valence. We haven't measured them in SCAN. A frozen 4f shell overstates the lanthanides' contraction. In our r²SCAN tests against measured cells, insulators' volumes were typically 2% too large with Pr or Nd and 1 to 2% too small with Dy to Tm, against 0.5% too large with Y, La or Lu.", "Our PAW files hold the 4f electrons of Dy in the core, as those of a trivalent ion, so its 4f moments and levels are left out unless a method treats that shell by name."]}, "notes": ["Dy is calculated as trivalent, with its 4f electrons held in the core, so their moment and levels are left out.", "Holding 4f in the core can leave false steps in formation energy against La and Lu, which keep it in the valence. We haven't measured them in SCAN. A frozen 4f shell overstates the lanthanides' contraction. In our r²SCAN tests against measured cells, insulators' volumes were typically 2% too large with Pr or Nd and 1 to 2% too small with Dy to Tm, against 0.5% too large with Y, La or Lu."], "values": {"volume_Å3_per_atom": 18.21, "density_g_per_cm3": 9.08, "formation_energy_eV_per_atom": -0.783, "band_gap_eV": 0.0, "magnetic_order_without_4f_moments": "none"}, "structure": {"cell": {"a": 4.188, "c": 7.194}, "sites": [["Dy", "2a", 0, 0, 0], ["Cu", "2b", "1/3", "2/3", 0.2178], ["Ge", "2b", "1/3", "2/3", 0.7734]], "relaxed_in": "SCAN", "starting_structure": "a calculated one from the Materials Project", "before_relaxation": {"space_group": "P6_3mc", "cell": {"a": 4.232, "c": 7.203}, "sites": [["Dy", "2a", 0, 0, 0], ["Cu", "2b", "1/3", "2/3", 0.2139], ["Ge", "2b", "1/3", "2/3", 0.7758]]}}, "notes_on_the_results": {"notes": ["Relaxed DyCuGe: space group P6_3mc, 6 atoms in the primitive cell, 18.21 Å³ per atom, 9.08 g/cm³", "Neighbours: Dy has 6 Cu (3 at 2.88 and 3 at 3.16 Å), 6 Ge (3 at 2.92 and 3 at 3.12 Å) and 2 Dy at 3.60 Å. Cu has 3 Ge at 2.45 Å and 6 Dy (3 at 2.88 and 3 at 3.16 Å). Ge has 3 Cu at 2.45 Å and 6 Dy (3 at 2.92 and 3 at 3.12 Å).", "Formation energy: −0.783 eV per atom, from hcp Dy (space group P6_3/mmc, with weak ferromagnetic 5d moments in SCAN), fcc Cu (space group Fm-3m) and Ge (space group Fd-3m).", "Magnetism: no moments. No lower state came from starting with parallel spins. Dy's 4f moment is left out, since its 4f electrons are held in the core.", "Band gap (SCAN): none, so it is a metal. Its electrons could fill whole bands, but these overlap the next by at least 1.07 eV. The density of states at the Fermi level, averaged over about 0.1 eV, is 0.14 per eV per atom."]}, "run_times": {"this_calculation": ["The learned potential PET-OMat, first guess at the structure, which DFT may not use (6 atoms): 9 s on 4 vCPUs (Intel Xeon).", "VASP, SCAN single point, 4 runs (6 atoms): from 2.9 min (75 k-points, spin-polarised, light settings) to 5.1 min (320 k-points, spin-polarised, light settings) on 4 vCPUs (AMD EPYC), summing to 16 min.", "The learned potential PET-OMat, finite-difference Hessian to precondition DFT's relaxation (6 atoms): 9 s on 4 vCPUs (Intel Xeon).", "VASP, SCAN relaxation (6 atoms, 196 k-points, 3 steps): 4.8 min on 16 vCPUs (Intel Xeon).", "VASP, SCAN single point with band energies (6 atoms, 600 k-points, bands at 125 k-points): 5.6 min on 16 vCPUs (AMD EPYC).", "Together these used 3.8 vCPU-hours."]}}